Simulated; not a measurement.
{"formula": "LaRhH4", "space_group": "Immm", "property": "electric field gradients and quadrupole couplings", "method": {"name": "r²SCAN", "program": "dft", "known_error": "In our tests on 74 crystals, 83 quadrupole couplings of various elements lay typically 10% from the measured ones, and within 25% four times in five, though small ones can be far off."}, "notes": ["The gradients are for atoms at rest. Vzz is the tensor's principal value of largest size. A coupling is the size of eQVzz/h, for the isotope's tabulated quadrupole moment Q (Stone, IAEA, INDC(NDS)-0833, 2021).", "Our tests had no ²H."], "structure": {"cell": {"a": 4.13, "b": 4.635, "c": 6.894}, "sites": [["La", "2a", 0, 0, 0], ["Rh", "2c", 0.5, 0.5, 0], ["H", "8l", 0, 0.2575, 0.3336]], "relaxed_in": "r²SCAN", "starting_structure": "a calculated one from the Alexandria database"}, "values": {"sites": {"La": {"Vzz_1e21_V_per_m2": 7.13, "asymmetry": 0.76, "Vzz_axis": "along b", "isotope": "139La", "quadrupole_coupling_size_MHz": 35.5, "highest_NQR_line_MHz": 7.14}, "Rh": {"Vzz_1e21_V_per_m2": 25.8, "asymmetry": 0.04}, "H": {"Vzz_1e21_V_per_m2": 0.92, "asymmetry": 0.1, "isotope": "2H", "quadrupole_coupling_size_MHz": 0.064, "highest_NQR_line_MHz": 0.049}}}, "ground_state": {"method": "r²SCAN", "program": "dft", "energy_above_hull_meV_per_atom": 0, "magnetic_order": "none"}, "notes_on_the_results": {"notes": ["The remaining notes are on the crystal's structure and ground state.", "At its size, the gap in r²SCAN is typically 20 to 40% too narrow, by our tests, and can be under half the real one."]}, "run_times": {"this_property": ["r²SCAN single point with electric field gradients (6 atoms, 576 k-points): 9 s on 4 vCPUs (Intel Xeon)."]}}